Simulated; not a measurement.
{"formula": "KMo2O2(PO4)(P2O7)", "space_group": "C2/c", "property": "band gap", "method": {"name": "HSE06, without phonons or spin–orbit coupling", "program": "dft", "known_error": "In our one test on a magnet of a 4d or 5d metal HSE06's gap was about 2 eV wider than the measured one, and in 44 magnetic insulators of 3d metals it missed by 0.7 eV on average."}, "notes": ["Those differ slightly, which adds to the error of any difference between the runs, and can by itself fail a check.", "The least direct gap is taken within one spin.", "HSE06's band edges were sought on its k-mesh, at points where the ground state's bands lie at or near their edges, and where its own levels pointed to a narrower gap. So a place that symmetry doesn't fix is usually taken from those bands, and is only rough.", "Excitations within a partly filled d shell can absorb light far below this gap.", "An atomic sphere holds only a third to three quarters of a 4d or 5d ion's spin.", "Coordinates of k are in the reciprocal axes of the conventional cell.", "The remaining notes are on the crystal's structure and ground state.", "The gap in r²SCAN+U may be too narrow, but a U on Mo or W can also open a gap in a crystal that is really a metal.", "r²SCAN+U can choose the wrong magnetic order, or give one to a crystal that really has none.", "A U can give moments to a compound with one d electron that really has none, as it does the metal SrVO₃, and VO₂, whose ions really pair."], "caution": "Some of these results are doubtful; see the notes after them.", "values": {"band_gap_eV": 3.04, "gap_type": "between opposite spins", "valence_top_at": "Γ", "conduction_bottom_at": "zone-boundary point k = (0, 1, 0)", "least_direct_gap_eV": 3.31, "least_direct_gap_at": "near k = (0.15, 0.08, 0.04)", "sizes_of_the_largest_moments_within_atomic_spheres_μB": {"Mo": 0.41}}, "structure": {"cell": {"a": 10.799, "b": 14.078, "c": 8.886, "beta": 126.53}, "sites": [["K", "4c", 0.25, 0.25, 0], ["Mo", "8f", 0.2453, 0.0804, 0.671], ["P", "4e", 0, 0.9892, 0.25], ["P", "8f", 0.0572, 0.2955, 0.4391], ["O", "4e", 0, 0.2393, 0.25], ["O", "8f", 0.0522, 0.0515, 0.4188], ["O", "8f", 0.0872, 0.3429, 0.0986], ["O", "8f", 0.1255, 0.2258, 0.5965], ["O", "8f", 0.1337, 0.0746, 0.7926], ["O", "8f", 0.1713, 0.3701, 0.4655], ["O", "8f", 0.1748, 0.4732, 0.7698]], "relaxed_in": "r²SCAN+U (U = 2.7 eV on Mo)", "starting_structure": "a measured one from the Crystallography Open Database"}, "ground_state": {"method": "r²SCAN+U", "program": "dft", "energy_above_hull_meV_per_atom": 0, "band_gap_eV": 2.68, "magnetic_order": "ferromagnetic", "kind_of_order_is_decided_in_this_method": false}, "notes_on_the_results": {"notes": ["The valence top is in the majority spin, and the conduction bottom in the other.", "HSE06 can hold up moments and open a false gap in a compound of a 4d or 5d metal that is really a metal, as many ruthenates and molybdates are.", "The remaining notes are on the crystal's structure and ground state.", "The magnetic order is undecided, since the lowest states are too close to rank with confidence.", "The gap depends on the order: in r²SCAN+U and on the same k-points, another state, with opposed spins and no net moment, has a gap that is 0.13 eV wider."]}, "run_times": {"this_property": ["HSE06 single point with band energies (38 atoms, 16 k-points, bands at 4 k-points, spin-polarised): 1.9 min on 16 vCPUs (AMD EPYC).", "PBEsol+U single point, 2 runs (38 atoms, 4 k-points, spin-polarised): 12 to 16 s each on 4 vCPUs (AMD EPYC).", "PBEsol+U search for the lowest filling of the orbitals (38 atoms, 4 k-points, spin-polarised, light settings): 60 s on 4 vCPUs (AMD EPYC).", "HSE06 single point with band energies (38 atoms, 16 k-points, bands at 4 k-points, spin-polarised): 6.8 min on 32 vCPUs (AMD EPYC).", "Together these used 4.2 vCPU-hours."]}}